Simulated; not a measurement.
{"formula": "NiPt5", "space_group": "Cmmm", "property": "surface energy and work function", "of": {"face": "(1 3 1)", "termination": "NiPt5, with NiPt5 at 2.24 Å beneath it as cut"}, "method": {"name": "r²SCAN on a slab", "program": "dft", "known_error": "In our r²SCAN tests on four faces of Fe and Ni, work functions were 0.25 to 1.0 eV too low, and Fe's mean surface energy matched measurement; other magnets' are untested."}, "notes": ["The slab was started in the crystal's magnetic order, and no other was tried at the face.", "The surface stress is rough: in our test on one face of a metal, it went from 0.8 to 1.9 N/m with the mesh and the thickness.", "The moments are sizes, for each element's outermost atoms, however deep those lie. Each is within a sphere whose radius is about 0.4 of its atom's shortest bond, so a change in that bond at the face changes the value by that alone.", "The cut breaks 30.5 Pt–Pt (2.70 to 2.87 Å) and 15.2 Ni–Pt (2.67 to 2.75 Å) bonds per nm², for the two new faces together.", "The slab is bare and stoichiometric. A learned potential (PET-OMat) chose its cut and starting positions, from which r²SCAN relaxed it. A reconstruction may have been missed, and no other thickness was tried.", "The values leave out spin–orbit coupling.", "The remaining notes are on the crystal's structure and ground state.", "r²SCAN can give a metal moments that are too large, or that the real one lacks, and can choose the wrong order."], "caution": "The crystal's structure or ground state is in some doubt; see the notes after the results.", "structure": {"cell": {"a": 3.875, "b": 11.663, "c": 3.906}, "sites": [["Ni", "2a", 0, 0, 0], ["Pt", "2c", 0.5, 0, 0.5], ["Pt", "4i", 0, 0.3403, 0], ["Pt", "4j", 0, 0.1653, 0.5]], "relaxed_in": "r²SCAN", "starting_structure": "a calculated one from the Alexandria database", "slab": {"atoms": 36, "thickness_A": 13.4, "surface_cell": {"a": 5.5, "b": 7.29, "gamma": 79.0}}}, "values": {"surface_energy_J_per_m2": 1.72, "work_function_eV": 5.43, "tensile_surface_stress_averaged_over_directions_N_per_m": 4.1, "outer_atoms_move_out_from_slab_middle_A": {"Pt": -0.01, "Ni": -0.03}, "moment_within_spheres_of_topmost_atoms_μB": {"Ni": 1.25}, "their_moment_within_spheres_in_the_crystal_μB": {"Ni": 1.23}}, "ground_state": {"method": "r²SCAN", "program": "dft", "energy_above_hull_meV_per_atom": 0, "magnetic_order": "ferromagnetic", "kind_of_order_is_decided_in_this_method": false}, "notes_on_the_results": {"notes": ["The remaining notes are on the crystal's structure and ground state.", "A distortion to a lower symmetry strains the crystal by up to 0.3% and shifts atoms by up to 0.02 Å, which is averaged out in the structure that is given.", "Spin–orbit coupling takes the ground state's density of states at the Fermi level from 1.03 to 1.34 per eV per atom. So large a change may come from a sharp peak, and is then unreliable."]}, "run_times": {"this_property": ["The learned potential PET-OMat, first guess at the structure, which DFT may not use (12 atoms): 16 s on 4 vCPUs (Intel Xeon).", "The learned potential PET-OMat, screening and relaxations of candidate slabs, 3 runs (at most 96 atoms): from 28 s (1 face) to 3.4 min (13 faces) on 16 vCPUs, summing to 4.6 min.", "r²SCAN relaxation in a fixed cell, 3 runs (spin-polarised, cell with vacuum): from 63 s (24 atoms, 49 k-points, 4 steps) to 4.0 min (36 atoms, 35 k-points, 6 steps) on 16 vCPUs (AMD EPYC), summing to 7.5 min.", "r²SCAN single point, 6 runs (spin-polarised): from 78 s (12 atoms, 1,200 k-points) to 3.4 min (36 atoms, 63 k-points, cell with vacuum) on 16 vCPUs (AMD EPYC), summing to 15 min.", "Together these used 7.1 vCPU-hours.", "These runs were for 3 cuts of its faces together."]}}